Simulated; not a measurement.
{"formula": "TiNbMo4", "space_group": "Cmmm", "property": "electric field gradients and quadrupole couplings", "method": {"name": "r²SCAN", "program": "dft", "known_error": "In our tests on 74 crystals, 83 quadrupole couplings of various elements lay typically 10% from the measured ones, and within 25% four times in five, though small ones can be far off."}, "notes": ["The gradients are for atoms at rest. Vzz is the tensor's principal value of largest size. A coupling is the size of eQVzz/h, for the isotope's tabulated quadrupole moment Q (Stone, IAEA, INDC(NDS)-0833, 2021). A site's number counts its element's sites in the structure's order."], "caution": "Some of these results are doubtful; see the notes after them.", "structure": {"cell": {"a": 4.473, "b": 9.609, "c": 4.469}, "sites": [["Ti", "2a", 0, 0, 0], ["Nb", "2c", 0.5, 0, 0.5], ["Mo", "4i", 0, 0.3268, 0], ["Mo", "4j", 0, 0.171, 0.5]], "relaxed_in": "r²SCAN", "starting_structure": "a calculated one from the Alexandria database"}, "values": {"sites": {"Ti": {"Vzz_1e21_V_per_m2": 0.58, "asymmetry": 0.67, "isotope": "49Ti", "quadrupole_coupling_size_MHz": 3.47, "highest_NQR_line_MHz": 0.709}, "Nb": {"Vzz_1e21_V_per_m2": -0.53, "asymmetry": 0.72, "Vzz_axis": "along a", "isotope": "93Nb", "quadrupole_coupling_size_MHz": 4.08, "highest_NQR_line_MHz": 0.651}, "Mo1": {"Vzz_1e21_V_per_m2": 0.83, "asymmetry": 0.73, "isotope": "95Mo", "quadrupole_coupling_size_MHz": 0.444, "highest_NQR_line_MHz": 0.123}, "Mo2": {"Vzz_1e21_V_per_m2": null}}}, "ground_state": {"method": "r²SCAN", "program": "dft", "energy_above_hull_meV_per_atom": 0, "magnetic_order": "none"}, "notes_on_the_results": {"notes": ["In 10²¹ V/m², Vzz comes out as −0.31 (asymmetry 0.21) at Mo2. That isn't given as a value, since it changes much with the k-points.", "At Nb, a coarser mesh of k-points changes the gradient by 18%.", "By Löwdin's projections, Nb's d orbitals hold 4.31 electrons, and dxy + dx²−y² − (dxz + dyz)/2 − dz² is −0.01, with z along the axis of Vzz. These counts move charge from anions to cations, so they compare only between sites with like neighbours, and to about 0.03 electron. A positive imbalance makes Vzz more positive, but uneven p orbitals, which aren't counted, often outweigh it.", "At Ti and Mo1, a coarser mesh of k-points may change the gradient by up to a quarter, or by 0.04 × 10²¹ V/m² where it is small."]}, "run_times": {"this_property": ["r²SCAN single point with electric field gradients (6 atoms, 3,888 k-points): 15 s on 16 vCPUs (AMD EPYC).", "r²SCAN single point with electric field gradients (6 atoms, 1,890 k-points): 25 s on 4 vCPUs (AMD EPYC).", "r²SCAN single point (6 atoms, 900 k-points): 22 s on 4 vCPUs (AMD EPYC).", "Together these used 7.1 vCPU-minutes."]}}